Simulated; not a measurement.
{"film": "amorphous InGaZnO₄ of low density (4.75 g/cm³)", "defect": "one H in an oxygen vacancy", "method": "Plane-wave PAW DFT in VASP 6.6.1, with the potentials In_d, Ga_d_GW, Zn, O and H, at 450 eV, in a periodic amorphous cell of about 72 metal atoms, made self-consistent at the one k-point (¼, ¼, ¼). Each run begins with a rough one in PBEsol, which in a charged cell gives a BRMIX warning, as it starts from neutral atoms. Every run is a single point at a structure that r²SCAN relaxed in our DFT code, in a cell that a learned potential had quenched. A defect's structure is a minimum from a search about one site. It needn't be the lowest there, nor its charge the stable one. The cell has one defect for about 100 O, and a uniform background cancels any charge. Its O are matched to the perfect film's by the least movement, which also names any vacant site, and a distance from the defect is from the nearest of that site and its H. r²SCAN and LAK are meta-GGAs, and HSE06 is a screened hybrid. A shift is a core electron's binding energy, as XPS sees it, less its element's mean in the perfect cell. An initial-state shift has no hole, and is that of the depth of r²SCAN's 1s level, for the metals too. A shift with the hole comes from the cost in total energy of taking an electron from one atom's O 1s, In 3d, Ga 2p or Zn 2p shell and out of the cell, while the valence electrons relax, without spin, and the atoms and the other core electrons are held. That cost less the 1s level's depth is set against its mean over eight O, or two atoms of that metal, drawn at random from the perfect cell, and the difference is added to the initial-state shift. A defect's cell is aligned with the perfect one on the levels of the half of the atoms that lie furthest from the defect. The atoms described are any hydroxyl's O, the nearest metal to any H on metal and, where electrons are trapped, the nearby metal or pair of metals whose spheres gain most s electrons in r²SCAN. Beside an H, those must also match the metals that hold the electrons in our DFT code. If that leaves no O or no metal, the most changed one is added, which is that within 4 Å whose 1s level the defect moves most, up or down. In, Ga and Zn count as bonded to O within 2.65, 2.35 and 2.5 Å, and to H within 2.45, 2.2 and 2.25, and H to O within 1.3.", "film's_making": "The film is modelled by 8 cubic, periodic and stoichiometric cells of 168 atoms, with no surface and no hydrogen of their own. A learned potential cooled each from a melt, at 10 K/ps from 1,900 to 700 K, in a swollen box that it then released, which left it less dense, with wider voids. r²SCAN relaxed the cells to zero pressure, though a cube keeps a shear stress of about 1 GPa, and aged them: it put a vacancy (neutral, and +2) or a proton at each O, or a hydride beside each metal atom, relaxed, undid that and relaxed again, and kept any form that was over 0.04 eV lower with no O–O or metal–metal bond. A wider search can still find lower ones. A sputtered or ALD film isn't made so, and its structure may differ.", "known_errors": "An initial-state shift can have the wrong sign beside a defect: in our first 450 or so defects, r²SCAN's hole added 0.4 to 1.0 eV at a hydroxyl, and took 0.3 to 1.0 eV from a metal with trapped electrons, 0.2 ± 0.1 from a hydride's metal and 0.1 ± 0.2 from an O beside a vacancy. Beside a charged defect that was alone, with no free carriers, the shifts would be roughly 0.2 eV higher for each positive charge and lower for each negative one, which can be 100% of them, and that isn't added. The few drawn atoms leave the zero of the shifts with a hole unsure by about 0.04 eV, or 8% of a shift of 0.5 eV. In five defects' cells, a cutoff of 600 eV or four k-points moved r²SCAN's shifts by at most 0.01 eV, or 2% of their mean size. Between gases, such shifts were within about 5% of those of PySCF with all electrons, though each metal had only two or three gases. No larger cell was tried, and no second code has repeated a film.", "lab_check": "Against hydroxyls' measured O 1s shifts in eight crystalline hydroxides and oxyhydroxides, r²SCAN's were 14% (0.16 eV) off on average, mostly too small, which passes our bar of 25%. LAK's and HSE06's were 12% off. In amorphous InGaZnO₄, ZnGa₂O₄ and ZnAl₂O₄, seven separations of O 1s from a metal's line, less the same in that metal's own oxide, were 92% (0.23 eV) off in r²SCAN, which misses that bar, though the sources themselves scatter by 0.1 to 0.3 eV. The shifts of metal–metal bonds in GaSe and InSe had the right sign and were 33% too small, but are too few for a test. No shift at a vacancy or a hydride was checked.", "series": "XPS shifts: single H atoms in oxygen vacancies in amorphous InGaZnO₄ of low density (4.75 g/cm³)", "cell": {"name": "cell 4, site 97", "atoms_with_no_defect": "In24 Ga24 Zn24 O96", "side_Å": 13.71, "film's_density_g/cm³": 4.75}, "charge": "−1", "hydrogen_is": "H on metal", "metals_about_the_vacant_site_in_the_perfect_film": "In2Zn", "atoms_within_4_Å_of_the_defect_or_described_below,_by_their_numbers_in_this_cell,_xyz_in_Å": "the vacant site: 0.91 -0.63 -1.34; H 167: 0.00 0.00 0.00; Zn 71: 1.32 -0.21 0.78; In 18: 2.87 -0.20 -1.83; In 13: 0.68 -0.63 -3.47; Zn 55: -0.27 -2.42 0.25; O 76: -1.85 -1.59 -0.68; O 131: 1.65 -2.37 0.50; Ga 42: -2.42 -0.85 0.91; O 89: 2.88 0.68 0.05; O 145: -1.15 -1.70 2.06; O 140: -2.59 0.98 0.97; O 127: 3.59 -2.23 -1.85; O 137: 1.68 -0.58 2.62; O 74: 0.68 -2.82 -3.72; O 94: -1.24 -0.15 -3.90; Zn 50: 2.92 -3.49 -0.51; Ga 25: 0.24 -1.42 3.30; O 143: -1.95 2.27 -2.02; Ga 29: -3.07 1.85 -0.61", "about_this_form": ["Its H is bonded as at charge +1, and metals nearby trap the two further electrons. Except in Ga-rich films with no In, such forms nearly always lie over their site's form at +1 in HSE06, even with the Fermi level at the conduction edge."], "atoms": [{"line": "O 1s of atom 76", "is": "the most changed O within 4 Å", "neighbours_(and_how_many_O_each_metal_has)": "Ga at 1.83 Å (4 O), Ga at 1.87 Å (4 O), Zn at 2.02 Å (4 O)", "from_the_defect_Å": 2.53, "in_the_perfect_film": "Ga at 1.88 Å (4 O), Ga at 1.94 Å (4 O), In at 2.21 Å (5 O), Zn at 2.23 Å (4 O)", "moved_from_there_Å": 0.11, "initial-state_shift_in_r²SCAN_eV": -0.14, "of_which_the_change_from_the_perfect_film_eV": -0.79, "shift_with_the_hole_eV": {"r²SCAN": -0.08, "LAK": -0.09, "HSE06": -0.12}}, {"line": "Zn 2p of atom 71", "is": "the nearest metal to an H on metal", "neighbours": "O at 1.91, 1.94 and 2.21 Å; H at 1.55 Å; nearest metal Zn at 2.77 Å", "from_the_defect_Å": 1.55, "in_the_perfect_film": "O at 1.90, 1.94, 2.05 and 2.06 Å; nearest metal Zn at 2.77 Å", "moved_from_there_Å": 0.39, "initial-state_shift_in_r²SCAN_eV": 0.07, "of_which_the_change_from_the_perfect_film_eV": -0.04, "shift_with_the_hole_eV": {"r²SCAN": -0.32, "LAK": -0.32, "HSE06": -0.42}}, {"line": "In 3d of atom 13", "is": "a metal with a share of the trapped electrons", "neighbours": "O at 2.02, 2.20 and 2.24 Å; nearest metal In at 2.77 Å", "from_the_defect_Å": 2.14, "in_the_perfect_film": "O at 1.99, 2.09, 2.15, 2.21 and 2.37 Å; nearest metal Ga at 3.12 Å", "moved_from_there_Å": 1.71, "s_electrons_gained_in_r²SCAN": 0.16, "initial-state_shift_in_r²SCAN_eV": 0.46, "of_which_the_change_from_the_perfect_film_eV": 0.36, "shift_with_the_hole_eV": {"r²SCAN": 0.0, "LAK": 0.01, "HSE06": -0.01}}, {"line": "In 3d of atom 18", "is": "a metal with a share of the trapped electrons", "neighbours": "O at 2.06, 2.08 and 2.15 Å; nearest metal In at 2.77 Å", "from_the_defect_Å": 2.06, "in_the_perfect_film": "O at 2.02, 2.07, 2.08 and 2.10 Å; nearest metal Zn at 2.78 Å", "moved_from_there_Å": 0.09, "s_electrons_gained_in_r²SCAN": 0.07, "initial-state_shift_in_r²SCAN_eV": 0.33, "of_which_the_change_from_the_perfect_film_eV": 0.01, "shift_with_the_hole_eV": {"r²SCAN": -0.08, "LAK": -0.09, "HSE06": -0.1}}], "other_atoms_within_4_Å": {"columns": "the atom (and its neighbours), its distance from the defect in Å, its initial-state shift in r²SCAN, and the change in that from the perfect film, in eV", "rows": ["Zn 55 (4 O) 2.45 0.14 -0.51", "O 131 (Zn4) 2.64 -0.33 -0.23", "Ga 42 (4 O) 2.72 0.13 -0.30", "O 89 (InGaZn) 2.75 -0.20 0.08", "O 145 (Ga2Zn) 2.91 0.21 -0.32", "O 140 (InGa2) 2.93 0.42 -0.12", "O 127 (InGaZn) 3.16 0.11 -0.28", "O 137 (GaZn2) 3.17 -0.36 -0.04", "O 74 (In2Ga) 3.24 0.06 -0.40", "O 94 (InZn2) 3.38 -0.14 0.30", "Zn 50 (4 O) 3.59 -0.17 -0.25", "Ga 25 (4 O) 3.60 0.13 0.03", "O 143 (Ga2Zn) 3.61 -0.18 0.10", "Ga 29 (4 O) 3.64 -0.07 0.04"]}, "initial-state_shifts_in_r²SCAN_of_the_cell's_95_O": {"mean_change_from_the_perfect_film_of_the_10_within_4_Å_eV": -0.17, "greatest_eV": {"here": 0.97, "at_the_same_sites_in_the_perfect_film": 0.94}, "number_over_+0.8_eV": {"here": 3, "at_the_same_sites_in_the_perfect_film": 2}}, "rough_addition_to_the_shifts_beside_the_defect_if_it_were_alone,_with_no_background_or_free_carriers,_as_a_point_charge_in_the_film's_calculated_static_permittivity_eV": -0.31, "mean_seconds_for_one_hole_on_16_vCPUs,_with_the_last_two_starting_from_r²SCAN's_orbitals": {"the start in PBEsol": 332, "r²SCAN": 537, "LAK": 613, "HSE06": 2566}, "run_times": ["r²SCAN ground state, with core levels and field gradients, in VASP, 2 runs (168 atoms): 566 to 883 s each on 16 vCPUs (Intel Xeon).", "single points with a core hole in r²SCAN, then LAK, then HSE06, in VASP, 4 runs (168 atoms): 2,755 to 4,945 s each on 16 vCPUs (AMD EPYC, Intel Xeon).", "LAK ground state, with core levels and field gradients, in VASP (168 atoms): 1,473 s on 16 vCPUs (Intel Xeon).", "HSE06 ground state, with core levels and field gradients, in VASP (168 atoms): 4,352 s on 16 vCPUs (AMD EPYC)."]}